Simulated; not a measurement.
{"formula": "La6RuAu2O", "space_group": "P2_1/c", "property": "orbital make-up of the electronic states", "method": {"name": "r²SCAN, with Löwdin's projections of the states", "program": "our DFT code", "known_error": "In our tests on 61 crystals, our DFT code and VASP agreed within 0.05 eV on a centre and 1 point on a share nine times in ten, but another choice of orbitals often changes a share by 10 to 60% of itself, and typically moves a centre by 0.1 eV, or by 0.3 for an early metal's d and 0.7 for a metal's p."}, "notes": ["Our DFT code projects the states on free atoms' orbitals, made orthogonal by Löwdin's method, and our own script averages over energy, so counts and shares are approximate.", "A shell's centre is the mean energy of the middle 80% of its filled states, over all its element's atoms, and its marks are the means around their 10% and 90% points. Its count includes its share of the bonds, so a formally empty shell has one too.", "What a shell has below the lowest energy that is counted, as in the 2s bands of N, O and F, is left out, so its count can be short.", "Energies are from the Fermi level, and states are counted down to −12 eV. A shell may have gaps between its marks, so its centre is a mean and needn't be a level. Weight in a distant band can pull a mark far out, and the centre too.", "Densities of states are of both spins, and are converged to about 5%, except beside narrow peaks and in dips. Those at the Fermi level are averaged over about 0.1 eV, so beside a steep edge they take in its tail.", "The rest of the states lies in shells that aren't named, such as most elements' outer s, or in no orbital, as between the atoms. Most metals' empty p shells aren't projected on, so their neighbours' counts and shares take in part of that weight.", "The d shell of La is wide enough to take in part of the neighbours' states, so its weight in the filled states and at the Fermi level can be too high.", "The f shell of La is empty in the free atom, so its count is mixed in from other states, and its weight in the filled states and at the Fermi level depends much on the projection.", "These states are calculated without spin–orbit coupling, which would split Au 5d."], "values": {"filled_shells": {"La 5d": {"electrons_per_atom": 2.1, "centre_eV": -1.84, "lower_mark_eV": -4.9, "upper_mark_eV": -0.2}, "La 4f": {"electrons_per_atom": 0.2, "centre_eV": -1.98, "lower_mark_eV": -4.9, "upper_mark_eV": -0.2}, "Ru 4d": {"electrons_per_atom": 7.4, "centre_eV": -2.2, "lower_mark_eV": -2.5, "upper_mark_eV": -1.7}, "Au 5d": {"electrons_per_atom": 9.5, "centre_eV": -4.99, "lower_mark_eV": -5.2, "upper_mark_eV": -4.8}, "O 2p": {"electrons_per_atom": 4.8, "centre_eV": -4.83, "lower_mark_eV": -5.2, "upper_mark_eV": -3.8}}, "states_at_the_fermi_level_per_eV_per_atom": 0.77, "mean_states_per_eV_per_atom_in_ranges_from_the_fermi_level": {"−1.5 to 0 eV": 0.66, "−0.3 to 0 eV": 0.88, "0 to 0.3 eV": 0.69, "0 to 1.5 eV": 1.19}, "shares_at_the_fermi_level_percent": {"La 5d": 70, "La 4f": 7, "Ru 4d": 3, "Au 5d": 2, "O 2p": 1, "the rest": 17}, "states_at_the_fermi_level_per_eV_per_atom_of_its_element": {"La 5d": 0.91, "La 4f": 0.096, "Ru 4d": 0.25, "Au 5d": 0.059, "O 2p": 0.05}}, "structure": {"cell": {"a": 6.982, "b": 7.571, "c": 12.487, "beta": 122.59}, "sites": [["La", "4e", 0.1327, 0.0275, 0.257], ["La", "4e", 0.2523, 0.683, 0.0612], ["La", "4e", 0.3781, 0.2019, 0.056], ["Ru", "2a", 0, 0, 0], ["Au", "4e", 0.3109, 0.0944, 0.7629], ["O", "2d", 0.5, 0, 0.5]], "relaxed_in": "r²SCAN", "starting_structure": "a calculated one from the Alexandria database"}, "ground_state": {"method": "r²SCAN", "program": "our DFT code", "energy_above_hull_meV_per_atom": 76, "magnetic_order": "none"}, "notes_on_the_results": {"notes": ["Within 1.5 eV of the Fermi level the density of states, per eV and atom and averaged over about 0.1 eV, is highest (1.61) at +1.45 eV. Within 1.5 eV of the Fermi level it is lowest (0.29) at the lower end of that range."]}, "run_times": {"this_property": ["Our DFT code, r²SCAN single point with density of states (20 atoms, 100 k-points, 630-point k-mesh for the density of states): 3.4 min on 16 vCPUs (Intel Xeon)."]}}